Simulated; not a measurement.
{"formula": "GaAlP2", "space_group": "P-4m2", "property": "large polarons", "method": {"name": "r²SCAN, by Fröhlich's model and Feynman's solution of it, from the band masses, the Born charges and the vibrations at Γ", "program": "dft", "known_error": "In our tests on six simple semiconductors and halides, the electrons' coupling lay within 20% of the value that follows from measurements in five (listed by Devreese, arXiv:cond-mat/0004497) and was half of it in CuCl (whose measured phonon we took from memory), and holes, edges of d or f bands and compounds of Pb, Bi or Po weren't tested."}, "notes": ["Masses are in electron masses, at the polar phonons' energy from each band edge, and α is the Fröhlich coupling. The model leaves out short-range forces, which can trap a carrier whatever its α.", "Here k is in the reciprocal vectors of the cell that is given.", "The remaining notes are on the crystal's structure and ground state.", "The gap in r²SCAN is typically 20 to 30% too narrow, by our tests."], "structure": {"cell": {"a": 3.867, "c": 5.464}, "sites": [["Ga", "1a", 0, 0, 0], ["Al", "1c", 0.5, 0.5, 0.5], ["P", "2g", 0, 0.5, 0.2501]], "relaxed_in": "r²SCAN", "starting_structure": "a calculated one from the Materials Project"}, "values": {"electron_frohlich_coupling": 0.302, "electron_polaron_binding_meV": 16, "electron_polaron_mass_m_e": 0.58, "hole_frohlich_coupling": 0.316, "hole_polaron_binding_meV": 17, "hole_polaron_mass_m_e": 0.54, "mean_longitudinal_polar_phonon_meV": 54}, "ground_state": {"method": "r²SCAN", "program": "dft", "energy_above_hull_meV_per_atom": 4, "magnetic_order": "none"}, "notes_on_the_results": {"notes": ["ε∞ is 8.33 and ε₀ is 10.5, and 1/ε∞ − 1/ε₀, as a mean over directions, is 0.0244. The longitudinal polar modes that screen most lie between 44 and 59 meV.", "Electrons, at a point near k = (0.47, 0.46, 0): the conductivity mass is 0.55, and α uses ⟨√m⟩² = 0.60. Summed over the polar modes, α is 0.30, and with a mean phonon of 54 meV the length √(ħ/2mω) is 10.9 Å. The polaron is bound by 16.3 meV, and its mass is 0.58. By direction and band, the masses run from about 0.35 to 1.5 or more, so one mass stands for them only roughly. Another valley at a point near k = (0, 0, 0.11), 0.05 eV further from the gap, is left out.", "Holes, at Γ: the conductivity mass is 0.51, and α uses ⟨√m⟩² = 0.66, over 2 bands. Summed over the polar modes, α is 0.32, and with a mean phonon of 54 meV the length √(ħ/2mω) is 10.4 Å. The polaron is bound by 17.1 meV, and its mass is 0.54. By direction and band, the masses run from about 0.16 to 3.4 or more, so one mass stands for them only roughly.", "Each band within 0.12 eV of an edge is calculated out to 0.4 Å⁻¹ from it, and interpolated smoothly between the calculated directions. The conductivity mass is from the carriers' mean squared speed in those bands, by Boltzmann's weights. Their kT is set to two fifths of the phonons' energy, so that a parabolic band's current would be carried at that energy.", "For the coupling and the range of masses, a band is taken as a parabola in each direction, which understates α and the polaron's mass where it flattens further out. Where it doesn't reach the phonons' energy, the parabola is fitted where it comes nearest to that, and is rough. In the coupling, a split-off band counts by its Boltzmann factor at 300 K, or is left out if it's over 0.04 eV away and flat in some direction. A polaron's mass is the conductivity mass times the factor that Feynman's whole solution gives for the ellipsoid that best fits its band."]}, "run_times": {"this_property": ["r²SCAN DFPT Γ-point phonons, permittivity and Born charges with their ground state (4 atoms, 245 k-points, 700-point k-mesh for the density and further k-points of its own for the field's response): 22 s on 4 vCPUs (Intel Xeon 6975P-C).", "r²SCAN single point with band energies, 6 runs (4 atoms, 108 k-points): from 4 s (bands at 49 k-points) to 13 s (bands at 169 k-points) on 4 vCPUs, summing to 41 s.", "Together these used 4.2 vCPU-minutes."]}}